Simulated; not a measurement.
{"material": "amorphous Al₂Mg₂O₅ on Ga₂AsP", "family": "amorphous insulators on silicon, germanium and other cubic channels", "design": {"channel": "Ga2AsP", "host": "Al", "guest": "Mg", "share": 0.5, "nitrogen": 0}, "what": "one cell of amorphous Al₂Mg₂O₅", "formula": "Al28Mg28O70", "method": "Quenched from the melt with the learned potential PET-MAD, which also gave the vibrations, and relaxed with its cell in r²SCAN (our DFT code). The gap with vibrations is from one snapshot, so its difference from the gap at rest is noisy. A gap is at Γ. It passes over one filled level for every 20 anions, and up to as many empty ones that are spread over fewer than ten atoms. The optical permittivity is from r²SCAN in VASP.", "check_against_measurements": {"summary": "This method failed its check, against internal photoemission from one group on 12 channels and photoemission from seven groups on silicon. Between channels, a change in the insulator's conduction edge over the channel's valence edge was 0.68 eV off (root mean square), where 0.5 was allowed and predicting no change gives 0.70. A change of insulator was 0.69 eV off for electrons, against 0.64, and 0.87 for holes, against 0.92. Without silica, both were about twice as far off as predicting no change. Against internal photoemission, the conduction edges of insulators other than silica lay 0.5 eV too low on silicon, on average, and 0.5 eV too high on germanium. Barriers for holes were 0.7 eV too high on average, and Al₂O₃'s and HfO₂'s on silicon 0.9 to 2.3 eV too high. Nine of the alloy channels weren't compared, SiGe among them. The channel's gap, which the barrier for electrons subtracts, is unchecked, as are the density, the permittivity and the bonds.", "properties": {}}, "caveats": ["By our own rule, a cell is partly crystallised if its cations' strongest Bragg peak is over half a perfect crystal's. Glassy ones have 0.15 to 0.4 of it, and some lie between.", "The hybrid's gaps of these glasses can miss those of real films by about 2 eV either way. Silica's is 9.9 eV against a measured 8.9 (Afanas'ev and Stesmans, 2000)."], "quench_ps": 14.7, "partly_crystallised": false, "density_g_cm3": 2.804, "optical_permittivity_zz": 2.65, "gap_ev": {"r2scan": 3.911, "hse06": 4.979, "dielectric_dependent_pbe0": 6.955, "dielectric_dependent_pbe0_with_vibrations": 6.565}, "cations": {"Al": {"anions_around": 4.107, "median_bond_angstrom": 1.77}, "Mg": {"anions_around": 4.643, "median_bond_angstrom": 2.029}}, "largest_force_left_ev_angstrom": 0.03, "structure_from_learned_potential": {"lattice_angstrom": [[11.466, 0.0, 0.0], [0.0, 11.466, 0.0], [0.0, 0.0, 11.466]], "sites_fractional": [["O", 0.3657, 0.0358, 0.9781], ["Mg", 0.3075, 0.4887, 0.851], ["O", 0.4696, 0.4716, 0.9101], ["Al", 0.8677, 0.0816, 0.7422], ["O", 0.7685, 0.1913, 0.7019], ["O", 0.9174, 0.6797, 0.8644], ["O", 0.1411, 0.6561, 0.4823], ["O", 0.6153, 0.5985, 0.5273], ["Al", 0.8922, 0.9456, 0.5671], ["Al", 0.7301, 0.0184, 0.3371], ["O", 0.8079, 0.2693, 0.067], ["O", 0.5691, 0.6328, 0.7662], ["O", 0.8699, 0.514, 0.1015], ["O", 0.5296, 0.8991, 0.0833], ["Mg", 0.8602, 0.2182, 0.2281], ["O", 0.0776, 0.2884, 0.0222], ["Al", 0.7121, 0.5086, 0.1129], ["O", 0.3957, 0.5143, 0.3915], ["Al", 0.8544, 0.93, 0.1082], ["Al", 0.8354, 0.1325, 0.0063], ["Al", 0.2141, 0.0007, 0.962], ["Mg", 0.5889, 0.9855, 0.5281], ["Mg", 0.491, 0.6489, 0.4331], ["Mg", 0.4198, 0.7537, 0.1389], ["Al", 0.5419, 0.6075, 0.9159], ["Al", 0.2268, 0.3272, 0.0492], ["O", 0.433, 0.7101, 0.9632], ["Al", 0.3178, 0.1005, 0.4858], ["Mg", 0.9688, 0.646, 0.5318], ["Al", 0.7061, 0.7166, 0.5486], ["O", 0.7368, 0.8042, 0.0991], ["O", 0.6052, 0.4005, 0.1023], ["O", 0.825, 0.9257, 0.2618], ["O", 0.1606, 0.0819, 0.841], ["Al", 0.353, 0.8539, 0.5983], ["O", 0.6754, 0.5973, 0.9937], ["O", 0.5357, 0.2171, 0.9912], ["O", 0.2432, 0.6463, 0.8132], ["O", 0.616, 0.8318, 0.6093], ["Al", 0.4149, 0.1681, 0.9154], ["Mg", 0.1919, 0.6328, 0.6515], ["O", 0.2126, 0.1148, 0.5918], ["O", 0.0389, 0.5358, 0.6516], ["O", 0.9225, 0.0782, 0.1215], ["Al", 0.8231, 0.406, 0.5136], ["Al", 0.3711, 0.2194, 0.2897], ["Mg", 0.2655, 0.6268, 0.369], ["Mg", 0.8364, 0.6952, 0.0137], ["O", 0.95, 0.8406, 0.0349], ["Mg", 0.9027, 0.5471, 0.7541], ["O", 0.1148, 0.8886, 0.3209], ["O", 0.745, 0.0097, 0.0096], ["O", 0.3473, 0.9062, 0.2115], ["Mg", 0.9257, 0.379, 0.0117], ["O", 0.6566, 0.8308, 0.8575], ["Mg", 0.5953, 0.2287, 0.1696], ["O", 0.2517, 0.2993, 0.2108], ["O", 0.5985, 0.9444, 0.3578], ["Mg", 0.2602, 0.2006, 0.7416], ["Mg", 0.6068, 0.4955, 0.6606], ["O", 0.0762, 0.634, 0.0701], ["Mg", 0.068, 0.1598, 0.1404], ["Al", 0.9889, 0.5772, 0.1808], ["Mg", 0.767, 0.1888, 0.5227], ["O", 0.2507, 0.4729, 0.0201], ["O", 0.8261, 0.689, 0.6398], ["O", 0.5127, 0.7289, 0.2824], ["O", 0.1111, 0.2897, 0.7047], ["Al", 0.6526, 0.8864, 0.9995], ["O", 0.4077, 0.9774, 0.5191], ["O", 0.4112, 0.825, 0.7423], ["O", 0.3817, 0.2363, 0.4521], ["O", 0.5942, 0.1536, 0.539], ["O", 0.2033, 0.8575, 0.6287], ["O", 0.7485, 0.7449, 0.4037], ["Mg", 0.8151, 0.7869, 0.7793], ["O", 0.9133, 0.1333, 0.8755], ["O", 0.6448, 0.3473, 0.8209], ["O", 0.5102, 0.3094, 0.3058], ["Al", 0.203, 0.5694, 0.1239], ["Al", 0.5545, 0.2845, 0.4605], ["O", 0.8304, 0.9375, 0.7102], ["O", 0.1732, 0.0344, 0.1087], ["Al", 0.5671, 0.3616, 0.9539], ["O", 0.7018, 0.3377, 0.4515], ["O", 0.8744, 0.5288, 0.4422], ["O", 0.9164, 0.6738, 0.2679], ["O", 0.7815, 0.4446, 0.6605], ["Mg", 0.5624, 0.2339, 0.6943], ["Al", 0.4275, 0.0029, 0.1172], ["Al", 0.7948, 0.612, 0.3446], ["O", 0.2653, 0.0897, 0.3389], ["Mg", 0.1355, 0.9984, 0.6925], ["Al", 0.2126, 0.9733, 0.2461], ["Al", 0.1277, 0.4155, 0.6173], ["Al", 0.1273, 0.3541, 0.3122], ["O", 0.9091, 0.3814, 0.8451], ["O", 0.5114, 0.3678, 0.5909], ["O", 0.6856, 0.5503, 0.2575], ["Mg", 0.9503, 0.832, 0.3256], ["Al", 0.3239, 0.763, 0.8645], ["O", 0.3651, 0.7584, 0.4767], ["O", 0.4265, 0.1653, 0.7645], ["Al", 0.5621, 0.7844, 0.7457], ["O", 0.2965, 0.2681, 0.9261], ["O", 0.9673, 0.8336, 0.5004], ["Mg", 0.0622, 0.7511, 0.9471], ["Mg", 0.0591, 0.2046, 0.5545], ["O", 0.1529, 0.3604, 0.4676], ["Al", 0.7872, 0.3323, 0.767], ["Mg", 0.0489, 0.2382, 0.8555], ["O", 0.2115, 0.8511, 0.926], ["O", 0.9831, 0.0621, 0.6305], ["Mg", 0.6628, 0.8057, 0.2598], ["Mg", 0.3564, 0.4048, 0.5201], ["O", 0.7892, 0.0216, 0.4819], ["O", 0.2947, 0.6541, 0.2015], ["Mg", 0.4416, 0.8732, 0.3568], ["Mg", 0.1371, 0.8238, 0.4754], ["Mg", 0.5226, 0.4735, 0.2707], ["O", 0.2688, 0.466, 0.6582], ["O", 0.7163, 0.1543, 0.2759], ["O", 0.1091, 0.4934, 0.2391], ["O", 0.4499, 0.1297, 0.1929], ["O", 0.0176, 0.2585, 0.2704], ["O", 0.9142, 0.284, 0.5226]]}, "structure_after_r2scan": {"lattice_angstrom": [[11.756, 0.179, -0.217], [0.179, 11.756, -0.029], [-0.217, -0.029, 10.959]], "sites_fractional": [["O", 0.367, 0.0339, 0.9702], ["Mg", 0.3103, 0.4838, 0.8539], ["O", 0.4724, 0.4679, 0.9099], ["Al", 0.8773, 0.0856, 0.735], ["O", 0.7875, 0.2001, 0.6898], ["O", 0.9108, 0.6927, 0.8733], ["O", 0.1425, 0.6599, 0.4886], ["O", 0.6162, 0.5878, 0.5118], ["Al", 0.8949, 0.9441, 0.558], ["Al", 0.7251, 0.0152, 0.3374], ["O", 0.834, 0.2666, 0.0884], ["O", 0.5657, 0.6306, 0.7646], ["O", 0.8675, 0.515, 0.1021], ["O", 0.5532, 0.917, 0.0878], ["Mg", 0.8722, 0.2199, 0.2673], ["O", 0.08, 0.2858, 0.0271], ["Al", 0.7129, 0.4925, 0.1144], ["O", 0.396, 0.5273, 0.4206], ["Al", 0.8571, 0.9316, 0.1127], ["Al", 0.8451, 0.1339, 0.0173], ["Al", 0.2186, 0.9999, 0.9542], ["Mg", 0.5921, 0.9868, 0.5329], ["Mg", 0.4827, 0.6657, 0.4423], ["Mg", 0.404, 0.7425, 0.1479], ["Al", 0.5354, 0.6022, 0.9189], ["Al", 0.2244, 0.3238, 0.0485], ["O", 0.4355, 0.7091, 0.9709], ["Al", 0.3188, 0.103, 0.488], ["Mg", 0.9704, 0.6488, 0.5197], ["Al", 0.7021, 0.7069, 0.5387], ["O", 0.7489, 0.8073, 0.0848], ["O", 0.6299, 0.3767, 0.093], ["O", 0.8193, 0.9236, 0.2671], ["O", 0.1587, 0.0861, 0.8348], ["Al", 0.3483, 0.8648, 0.6006], ["O", 0.6685, 0.5889, 0.9986], ["O", 0.5317, 0.2144, 0.9724], ["O", 0.2603, 0.643, 0.8109], ["O", 0.6052, 0.8168, 0.5958], ["Al", 0.4064, 0.1659, 0.9079], ["Mg", 0.1879, 0.6178, 0.6572], ["O", 0.2031, 0.1265, 0.5765], ["O", 0.0369, 0.5368, 0.654], ["O", 0.9265, 0.0711, 0.1378], ["Al", 0.8098, 0.4056, 0.4994], ["Al", 0.3735, 0.2194, 0.2867], ["Mg", 0.2688, 0.6354, 0.3801], ["Mg", 0.8146, 0.6743, 0.0098], ["O", 0.9745, 0.8432, 0.0953], ["Mg", 0.8991, 0.5531, 0.7517], ["O", 0.1315, 0.8922, 0.3195], ["O", 0.7585, 0.0122, 0.0024], ["O", 0.3542, 0.9076, 0.1988], ["Mg", 0.9317, 0.3757, 0.0222], ["O", 0.6569, 0.8377, 0.8445], ["Mg", 0.5945, 0.2319, 0.1813], ["O", 0.2548, 0.3, 0.2128], ["O", 0.5938, 0.9519, 0.3535], ["Mg", 0.2466, 0.2104, 0.7336], ["Mg", 0.6068, 0.4898, 0.6581], ["O", 0.0729, 0.6254, 0.0653], ["Mg", 0.0659, 0.153, 0.1415], ["Al", 0.9895, 0.5742, 0.1792], ["Mg", 0.752, 0.1887, 0.5057], ["O", 0.2474, 0.4655, 0.0185], ["O", 0.8225, 0.6871, 0.6362], ["O", 0.5105, 0.739, 0.2867], ["O", 0.0876, 0.2863, 0.6944], ["Al", 0.6621, 0.8976, 0.9905], ["O", 0.4107, 0.9826, 0.527], ["O", 0.4117, 0.8239, 0.7457], ["O", 0.3791, 0.2357, 0.4563], ["O", 0.5909, 0.1556, 0.5467], ["O", 0.205, 0.8778, 0.6294], ["O", 0.7405, 0.7399, 0.3922], ["Mg", 0.8134, 0.795, 0.7728], ["O", 0.9184, 0.1345, 0.8798], ["O", 0.6487, 0.3453, 0.8133], ["O", 0.5015, 0.3152, 0.3094], ["Al", 0.1982, 0.5608, 0.124], ["Al", 0.5368, 0.2788, 0.4685], ["O", 0.8514, 0.9399, 0.7139], ["O", 0.1749, 0.0371, 0.1013], ["Al", 0.5693, 0.3543, 0.9474], ["O", 0.6752, 0.3525, 0.4524], ["O", 0.8704, 0.5256, 0.4407], ["O", 0.9283, 0.6699, 0.2772], ["O", 0.783, 0.4441, 0.6545], ["Mg", 0.5498, 0.2357, 0.7039], ["Al", 0.4377, 0.004, 0.1146], ["Al", 0.8011, 0.616, 0.3355], ["O", 0.28, 0.0871, 0.3312], ["Mg", 0.1312, 0.0151, 0.6768], ["Al", 0.2221, 0.9738, 0.2404], ["Al", 0.1183, 0.4122, 0.6218], ["Al", 0.1344, 0.3483, 0.3097], ["O", 0.9058, 0.3864, 0.8502], ["O", 0.5024, 0.369, 0.5982], ["O", 0.6932, 0.5403, 0.261], ["Mg", 0.9742, 0.8339, 0.2873], ["Al", 0.3245, 0.763, 0.8658], ["O", 0.3565, 0.7721, 0.4736], ["O", 0.4104, 0.1675, 0.7496], ["Al", 0.5579, 0.7784, 0.7414], ["O", 0.2904, 0.2645, 0.9221], ["O", 0.9687, 0.8337, 0.4887], ["Mg", 0.0529, 0.7629, 0.9704], ["Mg", 0.0461, 0.2094, 0.5197], ["O", 0.1517, 0.3678, 0.4692], ["Al", 0.7902, 0.3342, 0.7644], ["Mg", 0.045, 0.2361, 0.8555], ["O", 0.2126, 0.8503, 0.9273], ["O", 0.9791, 0.0669, 0.6102], ["Mg", 0.6529, 0.8143, 0.2475], ["Mg", 0.3474, 0.4065, 0.5288], ["O", 0.7742, 0.0161, 0.4929], ["O", 0.2818, 0.6512, 0.2049], ["Mg", 0.4427, 0.8826, 0.3589], ["Mg", 0.1363, 0.8249, 0.4785], ["Mg", 0.5702, 0.4713, 0.36], ["O", 0.2575, 0.4475, 0.6757], ["O", 0.7212, 0.1573, 0.2946], ["O", 0.104, 0.4801, 0.2313], ["O", 0.4553, 0.1333, 0.1885], ["O", 0.0402, 0.2377, 0.2918], ["O", 0.8893, 0.2779, 0.468]]}, "run_times": ["r²SCAN and HSE06 on the channel's crystal in our DFT code (8 atoms): 49 s on 16 vCPUs (AMD EPYC).", "melt, quench and vibrations of the glass with PET-MAD, 6 runs (126 atoms): 1,269 to 2,663 s each on 4 vCPUs (AMD EPYC, Intel Xeon).", "r²SCAN relaxation of the glass in our DFT code, 6 runs (126 atoms): 90 to 244 s each on 16 vCPUs (AMD EPYC, Intel Xeon).", "levels of the glass in our DFT code, once with HSE06 and twice with dielectric-dependent PBE0, 6 runs (126 atoms): 185 to 324 s each on 16 vCPUs (AMD EPYC).", "melt and quench of the insulator on the channel with PET-MAD, 10 runs (253 atoms): 634 to 1,503 s each on 16 vCPUs (AMD EPYC, Intel Xeon).", "r²SCAN relaxation of the stack in our DFT code, 10 runs (253 atoms): 143 to 436 s each on 16 vCPUs (AMD EPYC, Intel Xeon)."]}